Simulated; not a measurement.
{"material": "amorphous SiO₂/largely crystalline HfO₂ with an oxide layer of 75% Lu and 25% Sn", "family": "dipole layers between amorphous silica and largely crystalline hafnia", "design": {"dopant": "Sn", "codopant": "Lu", "share": 75}, "added_cations_1e14_per_cm2": {"Lu": 5.44, "Sn": 1.81}, "method": "Learned potentials made this structure. NEP89 quenched the two films, and PET-MAD relaxed them, and then, with every mass set to 25 u, melted the middle of the stack at 5000 K, held it at 3200 K for 4.5 ps, cooled it to 1400 K in 9 ps and then to 100 K, and relaxed it. r²SCAN at 500 eV (PAW, Γ point, dipole correction) then relaxed it for up to 12 steps, towards 0.12 eV/Å. Atoms tagged 0 stayed where the potentials put them, and those tagged 2 moved as one body. The undoped stacks' and crystalline oxides' values were calculated beforehand in the DFT code, with the same PAW files. A threshold shift is the vacuum step of a blank, which is the same stack with a layer of HfO₂, less this stack's.", "check_against_measurements": "This method missed its check: for six elements, differences between mean shifts were 0.32 V off, where 0.25 was allowed and predicting no change gives 0.44. That supports a large change's direction, and not its size. The other quantities are unchecked. No measured shift was compared for Lu. No measured shift was compared for Sn.", "limits": "There is no silicon channel, gate metal or fixed charge, and the layer was put at the interface by hand. The potentials have no explicit long-range electrostatics. PET-MAD's energies favour large dipoles more than r²SCAN's do, so it probably exaggerates differences between layers. The slab's free faces can set its gap. The melt's height is fixed by an assumed volume for each oxide, which the added thickness mostly repeats.", "note": "This is one small glass. Its step scatters from glass to glass by 0.6 to 1.2 V, depending on the layer, so only the mean of many is a prediction. A state's shares are as the DFT code divides it among the atoms, and another division would give other shares.", "zero_of_the_shifts": "The blank only adds HfO₂ to HfO₂, which should shift nothing, yet its vacuum step lies 0.26 ± 0.05 V from that of the stack with no layer, for an unknown cause. So the zero of these shifts is unsure by about that much, and those from the blank were mostly more negative than the measured ones.", "threshold_shift_of_all_cells_V": {"mean": -0.332, "standard_error": 0.072, "cells": 120, "mean_from_the_stack_with_no_layer": -0.061}, "r2SCAN": {"vacuum_step_hafnia_less_silica_eV": -1.351, "slab_gap_eV": 3.482, "highest_filled_state_shares": {"O": 0.94, "Si": 0.0, "Hf": 0.04, "Lu": 0.02, "Sn": 0.0}, "lowest_empty_state_shares": {"O": 0.58, "Si": 0.05, "Hf": 0.0, "Lu": 0.02, "Sn": 0.34}, "threshold_shift_V": -0.233, "largest_force_left_eV_per_angstrom": 0.384, "dopants": {"Lu": {"effective_coordination_number": 5.07, "oxygen_bond_angstrom": 2.174, "share_of_its_oxygens_on_Si": 0.44, "share_of_its_oxygens_on_Hf": 0.6}, "Sn": {"effective_coordination_number": 4.63, "oxygen_bond_angstrom": 2.006, "share_of_its_oxygens_on_Si": 0.75, "share_of_its_oxygens_on_Hf": 0.0}}, "Si_O_Si_bridges": 38, "oxygens_on_one_Si": 20, "O_O_bonds": 0}, "structure_from_the_learned_potentials": {"cell_angstrom": [10.5, 10.5, 29.0], "elements": "O O Si O O O O Si O O O Si O O O Si O Si Si O O O O O O O Si O Si Si O O O Si O O Si O Si O Si O O O O Si O O Si O Si O O O O Si O O Si O O Si Si O O Si Si O Si Si O O O Hf O Hf O Hf Hf Hf Hf Hf O O O O O Hf O O O O O O O Hf O Hf O Hf O Hf O O Hf O Hf O Hf O O O Hf O O O O Hf O O O O O Hf O Hf Hf O O O Hf O Hf O O O O Hf O Hf O O O O O Lu O Lu O O O O O Sn O Lu O O Lu O Lu Lu O O Sn", "tags": "011101100111100111110100110110010101000001100110000011000111101100001101111222121222221211121211222122211122121111222122121211211211111122222121111111111111111111111", "positions_angstrom": [[8.967, 6.445, 8.217], [3.845, 2.12, 16.393], [2.267, 1.854, 16.182], [4.546, 5.072, 12.015], [9.405, 0.626, 8.103], [10.017, 10.137, 13.064], [9.11, 4.705, 10.261], [9.169, 3.607, 6.348], [5.308, 5.463, 5.389], [7.463, 4.658, 16.588], [0.618, 0.389, 10.107], [2.332, 4.204, 14.427], [4.278, 7.964, 11.972], [7.286, 8.563, 7.981], [1.901, 3.538, 7.63], [6.396, 1.552, 13.909], [8.604, 10.478, 10.757], [2.021, 4.266, 9.062], [9.748, 10.358, 9.526], [3.113, 9.516, 9.927], [4.008, 9.13, 7.47], [3.629, 4.668, 9.143], [6.119, 5.39, 7.822], [0.86, 5.498, 8.89], [6.621, 2.109, 10.31], [5.665, 2.793, 13.105], [3.455, 10.267, 8.465], [7.46, 4.57, 12.347], [3.77, 9.496, 11.449], [6.698, 5.622, 6.27], [3.082, 10.198, 5.308], [3.061, 3.266, 13.276], [2.336, 0.606, 7.641], [8.565, 10.277, 12.396], [7.866, 4.524, 5.923], [6.944, 2.01, 15.328], [9.377, 0.523, 6.476], [7.292, 7.122, 5.914], [1.704, 3.716, 6.027], [3.676, 7.601, 5.174], [1.979, 0.696, 6.046], [2.768, 10.03, 12.615], [2.351, 6.319, 11.401], [3.804, 6.419, 7.354], [4.608, 0.813, 8.988], [7.665, 6.184, 16.102], [4.147, 2.448, 11.079], [8.884, 2.026, 6.024], [8.414, 7.812, 8.891], [9.402, 3.874, 7.933], [4.685, 5.792, 8.545], [0.396, 0.261, 5.899], [1.643, 3.344, 10.292], [1.586, 3.153, 15.415], [2.661, 4.949, 5.464], [9.754, 5.168, 8.838], [0.123, 4.007, 5.666], [1.479, 7.705, 13.507], [4.386, 3.458, 12.343], [6.125, 6.694, 15.605], [7.769, 7.406, 10.356], [7.172, 8.71, 6.347], [1.253, 6.398, 12.605], [9.85, 2.454, 11.916], [8.358, 9.813, 5.978], [4.127, 9.036, 5.853], [3.829, 6.07, 5.771], [2.122, 2.226, 5.471], [3.996, 6.464, 11.305], [5.187, 1.343, 10.41], [5.762, 9.239, 5.681], [9.695, 8.771, 9.124], [1.996, 4.485, 18.22], [0.338, 3.324, 18.614], [2.082, 0.528, 15.328], [3.841, 9.535, 22.291], [0.34, 5.653, 23.771], [2.088, 1.698, 23.394], [2.346, 9.238, 14.562], [7.337, 4.291, 22.301], [5.54, 6.028, 19.669], [2.09, 6.95, 23.399], [9.08, 5.701, 21.819], [7.342, 8.098, 23.826], [9.077, 0.45, 21.808], [0.339, 8.096, 23.822], [3.788, 1.789, 19.733], [0.339, 4.287, 22.296], [7.296, 9.88, 20.075], [9.18, 2.116, 18.062], [8.543, 6.667, 14.818], [5.592, 8.42, 22.01], [3.746, 9.847, 20.279], [2.088, 5.7, 21.816], [3.961, 8.34, 15.347], [4.27, 6.435, 16.474], [7.337, 2.846, 23.824], [7.339, 9.536, 22.291], [9.086, 3.174, 22.007], [9.058, 6.052, 19.672], [9.088, 8.42, 22.007], [0.338, 9.536, 22.293], [7.334, 0.404, 23.765], [0.405, 4.625, 20.242], [7.243, 8.726, 18.223], [0.37, 9.842, 20.113], [9.085, 1.7, 23.393], [5.588, 3.174, 22.01], [3.847, 8.661, 18.699], [5.591, 5.702, 21.818], [2.742, 7.124, 17.752], [1.272, 5.077, 13.544], [2.049, 0.633, 19.71], [0.677, 8.713, 15.71], [3.841, 0.401, 23.764], [2.091, 3.171, 22.004], [0.34, 2.844, 23.817], [9.121, 0.65, 19.661], [5.586, 0.451, 21.806], [3.84, 8.095, 23.822], [5.868, 2.297, 18.083], [2.09, 8.421, 22.007], [7.207, 4.615, 19.876], [5.591, 6.95, 23.404], [5.444, 7.542, 18.076], [7.608, 3.406, 18.188], [5.587, 1.696, 23.394], [6.875, 9.426, 16.289], [3.875, 4.615, 20.165], [0.331, 0.403, 23.764], [5.715, 0.952, 19.797], [5.413, 10.104, 18.291], [2.131, 5.906, 19.64], [9.065, 9.714, 18.175], [2.241, 9.791, 18.162], [7.785, 8.985, 13.077], [7.336, 5.654, 23.781], [9.088, 6.951, 23.403], [3.836, 2.843, 23.824], [3.839, 4.287, 22.298], [2.086, 0.448, 21.811], [7.487, 1.913, 19.938], [3.839, 5.653, 23.773], [0.312, 7.024, 19.273], [4.975, 5.118, 17.872], [3.855, 3.329, 18.277], [3.343, 5.165, 15.239], [6.146, 8.659, 14.533], [5.462, 0.249, 14.241], [9.336, 4.652, 18.303], [7.616, 1.15, 12.82], [0.393, 1.88, 19.996], [4.808, 6.681, 9.898], [8.047, 2.851, 11.471], [3.803, 7.161, 20.076], [5.623, 0.827, 16.441], [8.265, 7.087, 17.385], [5.094, 10.492, 11.355], [9.817, 8.219, 14.125], [10.166, 6.744, 12.241], [1.202, 1.741, 11.497], [0.431, 8.675, 17.878], [7.358, 7.181, 19.791], [1.68, 1.888, 17.731], [8.451, 6.04, 11.566]]}, "structure_after_r2SCAN": {"cell_angstrom": [10.5, 10.5, 29.0], "elements": "O O Si O O O O Si O O O Si O O O Si O Si Si O O O O O O O Si O Si Si O O O Si O O Si O Si O Si O O O O Si O O Si O Si O O O O Si O O Si O O Si Si O O Si Si O Si Si O O O Hf O Hf O Hf Hf Hf Hf Hf O O O O O Hf O O O O O O O Hf O Hf O Hf O Hf O O Hf O Hf O Hf O O O Hf O O O O Hf O O O O O Hf O Hf Hf O O O Hf O Hf O O O O Hf O Hf O O O O O Lu O Lu O O O O O Sn O Lu O O Lu O Lu Lu O O Sn", "tags": "011101100111100111110100110110010101000001100110000011000111101100001101111222121222221211121211222122211122121111222122121211211211111122222121111111111111111111111", "positions_angstrom": [[8.967, 6.445, 8.217], [3.671, 2.575, 15.852], [2.091, 2.316, 15.658], [4.507, 5.346, 11.883], [9.405, 0.626, 8.103], [10.162, 10.504, 12.899], [9.155, 4.784, 10.294], [9.169, 3.607, 6.348], [5.308, 5.463, 5.389], [7.356, 5.172, 15.849], [0.69, 0.326, 10.048], [2.173, 4.627, 14.005], [4.372, 8.187, 11.938], [7.286, 8.563, 7.981], [1.901, 3.538, 7.63], [6.466, 2.102, 13.708], [8.609, 10.625, 10.63], [2.017, 4.269, 9.064], [9.785, 10.358, 9.49], [3.131, 9.491, 9.876], [4.008, 9.13, 7.47], [3.625, 4.704, 9.171], [6.119, 5.39, 7.822], [0.86, 5.498, 8.89], [6.689, 2.197, 10.062], [5.588, 3.32, 13.12], [3.455, 10.267, 8.465], [7.464, 4.585, 12.167], [3.822, 9.666, 11.328], [6.698, 5.622, 6.27], [3.082, 10.198, 5.308], [2.931, 3.584, 12.984], [2.336, 0.606, 7.641], [8.701, 10.808, 12.252], [7.866, 4.524, 5.923], [7.003, 2.426, 15.18], [9.377, 0.523, 6.476], [7.292, 7.122, 5.914], [1.704, 3.716, 6.027], [3.676, 7.601, 5.174], [1.979, 0.696, 6.046], [2.775, 10.334, 12.37], [2.375, 6.717, 11.157], [3.804, 6.419, 7.354], [4.608, 0.813, 8.988], [7.461, 6.622, 15.189], [4.3, 2.602, 11.009], [8.884, 2.026, 6.024], [8.414, 7.812, 8.891], [9.402, 3.874, 7.933], [4.685, 5.792, 8.545], [0.396, 0.261, 5.899], [1.671, 3.317, 10.279], [1.372, 3.664, 15.038], [2.661, 4.949, 5.464], [9.754, 5.168, 8.838], [0.123, 4.007, 5.666], [1.419, 8.061, 13.262], [4.352, 3.736, 12.187], [5.938, 7.165, 14.778], [7.72, 7.413, 10.334], [7.172, 8.71, 6.347], [1.184, 6.827, 12.258], [9.783, 2.286, 11.631], [8.358, 9.813, 5.978], [4.127, 9.036, 5.853], [3.829, 6.07, 5.771], [2.122, 2.226, 5.471], [4.01, 6.726, 11.178], [5.268, 1.463, 10.314], [5.762, 9.239, 5.681], [9.693, 8.77, 9.122], [1.915, 4.94, 17.641], [0.245, 3.79, 18.0], [1.838, 1.078, 14.703], [3.781, 10.056, 21.681], [0.279, 6.175, 23.16], [2.028, 2.219, 22.784], [2.16, 9.668, 14.281], [7.276, 4.812, 21.691], [5.525, 6.49, 19.012], [2.029, 7.472, 22.789], [9.019, 6.222, 21.209], [7.281, 8.62, 23.215], [9.017, 0.971, 21.197], [0.279, 8.618, 23.211], [3.714, 2.273, 19.148], [0.278, 4.809, 21.686], [7.249, 10.372, 19.478], [9.115, 2.588, 17.407], [8.3, 6.801, 13.742], [5.532, 8.942, 21.4], [3.652, 10.325, 19.674], [2.028, 6.221, 21.205], [3.834, 8.915, 15.053], [4.185, 6.917, 15.896], [7.276, 3.367, 23.213], [7.278, 10.058, 21.681], [9.025, 3.696, 21.397], [9.043, 6.411, 19.112], [9.028, 8.942, 21.397], [0.278, 10.057, 21.682], [7.273, 0.925, 23.155], [0.305, 5.086, 19.627], [7.207, 9.204, 17.471], [0.316, 10.329, 19.489], [9.024, 2.221, 22.783], [5.527, 3.695, 21.399], [3.807, 9.133, 18.107], [5.53, 6.224, 21.207], [2.671, 7.55, 17.23], [1.099, 5.451, 13.119], [1.996, 1.14, 19.101], [0.548, 9.154, 15.38], [3.78, 0.922, 23.154], [2.03, 3.692, 21.394], [0.279, 3.365, 23.206], [9.034, 1.152, 19.046], [5.526, 0.972, 21.195], [3.779, 8.616, 23.211], [5.748, 2.811, 17.557], [2.029, 8.942, 21.397], [7.148, 5.085, 19.235], [5.53, 7.471, 22.793], [5.395, 7.997, 17.434], [7.536, 3.847, 17.4], [5.526, 2.218, 22.784], [6.638, 9.919, 15.694], [3.833, 5.116, 19.545], [0.27, 0.924, 23.154], [5.688, 1.461, 19.226], [5.372, 10.554, 17.778], [2.099, 6.394, 19.026], [8.983, 10.208, 17.549], [2.223, 10.276, 17.543], [7.864, 9.556, 12.974], [7.275, 6.175, 23.171], [9.027, 7.472, 22.793], [3.775, 3.364, 23.213], [3.779, 4.808, 21.688], [2.026, 0.969, 21.201], [7.453, 2.419, 19.304], [3.778, 6.174, 23.163], [0.242, 7.465, 18.723], [4.936, 5.583, 17.239], [3.783, 3.824, 17.71], [3.19, 5.635, 14.747], [5.924, 9.266, 13.872], [5.405, 0.867, 13.874], [9.244, 5.13, 17.622], [7.636, 1.62, 12.638], [0.294, 2.372, 19.411], [4.815, 6.844, 9.776], [8.146, 3.098, 11.07], [3.798, 7.642, 19.48], [5.413, 1.268, 16.004], [8.205, 7.76, 16.119], [5.181, 10.596, 11.276], [9.694, 8.581, 13.86], [10.162, 7.182, 11.801], [1.236, 1.656, 11.494], [0.365, 9.183, 17.487], [7.446, 7.616, 18.881], [1.545, 2.286, 17.21], [8.416, 6.205, 11.712]]}, "run_times": ["melt and quench of 2 cells with the learned potential PET-MAD, 64 runs (165 atoms): 3,863 to 7,156 s each on 4 vCPUs (AMD EPYC).", "r²SCAN relaxation, 128 runs (165 atoms): 141 to 1,082 s each on 16 vCPUs (AMD EPYC, Intel Xeon).", "HSE06 single point, 4 runs (165 atoms): 471 to 678 s each on 16 vCPUs (AMD EPYC)."]}